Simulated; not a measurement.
{"material": "Au₂Pb", "family": "compounds of solder joints and wire bonds", "design": {"compound": "Au2Pb", "pad": "Au", "solder": "Pb"}, "formula": "Au2Pb", "started_from": "a structure of the plain compound from a list of calculated crystals, which a learned potential may have relaxed", "space_group_of_that_start": "Pbcn", "method": "r²SCAN, at 0 K, with the cell and atoms relaxed and without spin–orbit coupling. Most runs of bands are", "check_against_measurements": {"summary": "For plain compounds the change of volume passed its check against diffraction, where differences between two missed by 1.6 percentage points (root mean square, 106 crystals), or 2.1 for those of Fe and Co (19). Differences in the heat missed calorimetry's by 11 kJ for each mole of atoms on 44 crystals, and by 9 on 8 of Fe and Co. Young's modulus was compared with measurements on 15, one of them calculated in another structure, while Fe₃Al, tried later, gave no value. The energy above rivals is unchecked.", "properties": {"change of volume": {"bar": "met", "least_change_taken_as_resolved": "2.2 percentage points"}, "heat of reaction": {"bar": "missed, with an error in a change of 11 kJ for each mole of atoms, against a bar of 8 and 27 for predicting no change", "least_change_taken_as_resolved": "11.1 kJ/mol of atoms"}, "Young's modulus": {"bar": "missed, with an error in a ratio of a factor of 1.33, against a bar of 1.22 and 1.58 for predicting no change", "least_change_taken_as_resolved": "34%"}}}, "warnings": "The compound is in the lowest of the ordered structures that were tried, which isn't always the one that is known, and it may form only when hot or under pressure. Most measured compounds of Cu, Ni, Fe and Co give out more heat than is calculated, so a positive heat needn't mean that one doesn't form. The rivals are the elements and a list of binary compounds, calculated in the same way, with no solid solutions or ternary compounds. Phonons aren't tested.", "volume_change_on_forming_from_the_solid_elements_percent": -2.11, "heat_of_formation_kJ_per_mole_of_atoms": -5.96, "energy_above_its_rivals_kJ_per_mole_of_atoms": -2.02, "rivals_lowest_mixture_by_shares_of_the_atoms": {"Au": 0.5, "AuPb2": 0.5}, "largest_move_of_an_atom_on_relaxing_angstrom": 0.08, "largest_strain_of_the_cells_shape_percent": 0.7, "passes_the_test_of_stability": true, "test_of_stability": "On relaxing, no atom moves by over 0.6 Å and the cell's shape strains by at most 12%. The crystal also lies at most 5 kJ for each mole of atoms above its rivals, or, if the compound without additives already lies above its own rivals, at most 5 kJ more than that.", "volume_cubic_angstrom_per_atom": 21.613, "density_g_per_cm3": 15.395, "structure_before_relaxing": {"cell_angstrom": [[8.0579, 0.0, 0.0], [0.0, 5.734, 0.0], [0.0, 0.0, 11.5152]], "symbols": ["Pb", "Pb", "Pb", "Pb", "Pb", "Pb", "Pb", "Pb", "Au", "Au", "Au", "Au", "Au", "Au", "Au", "Au", "Au", "Au", "Au", "Au", "Au", "Au", "Au", "Au"], "fractional_positions": [[0.37415, 0.01298, 0.12471], [0.12585, 0.48702, 0.62471], [0.87415, 0.48702, 0.87529], [0.62585, 0.01298, 0.37529], [0.62585, 0.98702, 0.87529], [0.87415, 0.51298, 0.37529], [0.12585, 0.51298, 0.12471], [0.37415, 0.98702, 0.62471], [0.0, 0.98178, 0.25], [0.5, 0.51822, 0.75], [0.0, 0.01822, 0.75], [0.5, 0.48178, 0.25], [0.27206, 0.78215, 0.37337], [0.22794, 0.71785, 0.87337], [0.77206, 0.71785, 0.62663], [0.72794, 0.78215, 0.12663], [0.72794, 0.21785, 0.62663], [0.77206, 0.28215, 0.12663], [0.22794, 0.28215, 0.37337], [0.27206, 0.21785, 0.87337], [0.0, 0.0, 0.0], [0.5, 0.5, 0.5], [0.5, 0.5, 0.0], [0.0, 0.0, 0.5]]}, "structure_after_relaxing": {"cell_angstrom": [[8.0482, -0.0, 0.0], [-0.0, 5.6528, 0.0], [0.0, 0.0, 11.4017]], "symbols": ["Pb", "Pb", "Pb", "Pb", "Pb", "Pb", "Pb", "Pb", "Au", "Au", "Au", "Au", "Au", "Au", "Au", "Au", "Au", "Au", "Au", "Au", "Au", "Au", "Au", "Au"], "fractional_positions": [[0.37448, 0.01397, 0.12508], [0.12552, 0.48603, 0.62508], [0.87448, 0.48603, 0.87492], [0.62552, 0.01397, 0.37492], [0.62552, 0.98603, 0.87492], [0.87448, 0.51397, 0.37492], [0.12552, 0.51397, 0.12508], [0.37448, 0.98603, 0.62508], [-0.0, 0.97153, 0.25], [0.5, 0.52847, 0.75], [-0.0, 0.02847, 0.75], [0.5, 0.47153, 0.25], [0.27884, 0.79171, 0.37374], [0.22116, 0.70829, 0.87374], [0.77884, 0.70829, 0.62626], [0.72116, 0.79171, 0.12626], [0.72116, 0.20829, 0.62626], [0.77884, 0.29171, 0.12626], [0.22116, 0.29171, 0.37374], [0.27884, 0.20829, 0.87374], [-0.0, -0.0, 0.0], [0.5, 0.5, 0.5], [0.5, 0.5, 0.0], [-0.0, -0.0, 0.5]]}, "hill_moduli_GPa": {"young": 58.3, "bulk": 92.9, "shear": 20.9}, "elastic_constants_in_the_relaxed_structures_axes_GPa": [[117.8, 84.7, 80.1, 0.0, 0.0, -0.0], [84.7, 120.2, 71.6, -0.0, 0.0, -0.0], [80.1, 71.6, 125.8, -0.0, 0.0, -0.0], [0.0, -0.0, -0.0, 19.0, -0.0, 0.0], [0.0, 0.0, 0.0, -0.0, 21.8, -0.0], [-0.0, -0.0, -0.0, 0.0, -0.0, 22.7]], "elasticity": "Voigt order xx, yy, zz, yz, xz, xy, with engineering shears, from stresses under strains of about 1% with the atoms relaxed. The moduli are Hill's means for random grains.", "unchecked_band_gap_on_the_k_mesh_eV_negative_for_an_overlap": {"r²SCAN": -0.28, "HSE06 (r²SCAN's plus their difference on a coarser mesh)": -0.18}, "run_times": ["r²SCAN relaxation of the cell, 2 runs (24 atoms): 111 to 217 s each on 16 vCPUs (AMD EPYC).", "r²SCAN relaxation in a strained cell, 9 runs (24 atoms): 104 to 407 s each on 16 vCPUs (AMD EPYC, Intel Xeon).", "r²SCAN bands in the DFT code, 2 runs (24 atoms): 10 to 39 s each on 16 vCPUs (AMD EPYC).", "HSE06 bands in the DFT code (24 atoms): 274 s on 16 vCPUs (AMD EPYC)."]}